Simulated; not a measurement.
{"formula": "Y3IrAgAuIn3", "space_group": "P-6", "property": "electric field gradients and quadrupole couplings", "method": {"name": "r²SCAN", "program": "dft", "known_error": "These runs use's own PAW data, which differ from the ground state's."}, "notes": ["The gradients are for atoms at rest. Vzz is the tensor's principal value of largest size. A coupling is the size of eQVzz/h, for the isotope's tabulated quadrupole moment Q (Stone, IAEA, INDC(NDS)-0833, 2021).", "Spin–orbit coupling is left out, which can move the gradients at and beside Ir, Au and In. In our tests it moved some heavy elements' by next to nothing, and Bi's in Bi₂Se₃ by over half."], "caution": "Some of these results are doubtful; see the notes after them.", "values": {"sites": {"Y": {"Vzz_1e21_V_per_m2": 5.37, "asymmetry": 0.26}, "Ir": {"Vzz_1e21_V_per_m2": 43.5, "asymmetry": 0.0, "isotope": "191Ir", "quadrupole_coupling_size_MHz": 858, "highest_NQR_line_MHz": 429}, "Ag": {"Vzz_1e21_V_per_m2": 5.39, "asymmetry": 0.0}, "Au": {"Vzz_1e21_V_per_m2": 32.1, "asymmetry": 0.0, "Vzz_axis": "along c", "isotope": "197Au", "quadrupole_coupling_size_MHz": 425, "highest_NQR_line_MHz": 213}, "In": {"Vzz_1e21_V_per_m2": -9.72, "asymmetry": 0.33, "isotope": "115In", "quadrupole_coupling_size_MHz": 181, "highest_NQR_line_MHz": 30.0}}}, "structure": {"cell": {"a": 7.832, "c": 3.781}, "sites": [["Y", "3j", 0.3121, 0.0647, 0], ["Ir", "1b", 0, 0, 0.5], ["Ag", "1c", "1/3", "2/3", 0], ["Au", "1f", "2/3", "1/3", 0.5], ["In", "3k", 0.0654, 0.6663, 0.5]], "relaxed_in": "r²SCAN", "starting_structure": "a calculated one from the Open Quantum Materials Database"}, "ground_state": {"method": "r²SCAN", "program": "dft", "energy_above_hull_meV_per_atom": 0, "magnetic_order": "none"}, "notes_on_the_results": {"notes": ["By Löwdin's projections in the DFT code, Au's d orbitals hold 9.61 electrons, and dxy + dx²−y² − (dxz + dyz)/2 − dz² is −0.03, with z along the axis of Vzz. These counts move charge from anions to cations, so they compare only between sites with like neighbours, and to about 0.03 electron. A positive imbalance makes Vzz more positive, but uneven p orbitals, which aren't counted, often outweigh it.", "The gradient at Au is less sure than the known error says. Those of linear gold(I) were 11 to 38% too small, and those of square-planar gold(III) up to 1.9 mm/s off, most of all where the measured one is near zero.", "The gradient at Ir is less sure than the known error says.", "At Y, Ir, Ag and In, a coarser mesh of k-points may change the gradient by up to a quarter, or by 0.04 × 10²¹ V/m² where it is small."]}, "run_times": {"this_property": ["r²SCAN single point with electric field gradients (9 atoms, 2,376 k-points): 4.3 min on 4 vCPUs (Intel Xeon).", "r²SCAN single point with electric field gradients on a coarser k-mesh as a check (9 atoms, 1,088 k-points): 76 s on 4 vCPUs (Intel Xeon).", "r²SCAN single point (9 atoms, 637 k-points): 44 s on 4 vCPUs (AMD EPYC).", "Together these used 25 vCPU-minutes."]}}